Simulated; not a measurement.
{"step": "CH3NH2* → CH3* + NH2*", "face": "Mo₅Si₃(110)", "about": "Part of a network of reactions for the thermal atomic layer deposition of Mo5Si3 on itself. The slab was cut from the crystal at rev-vdW-DF2's lattice (a = 9.661, c = 4.905 Å), and is 6.8 Å thick, with its lowest 39% of atoms held and Si outermost. In rev-vdW-DF2 it had the lowest surface energy of 18 endings of 3 low-index faces that aren't polar, each in its smallest cell, at chemical potentials midway between those of the film's equilibria with its two neighbouring solids. In rev-vdW-DF2's tests of this slab with Cl, CO and an adatom, a finer k-mesh than the energies' moved an energy of adsorption by up to 0.01 eV (0.7%), a wider cell (where the site was the same) by 0.010 eV (0.5%), and more held layers by 0.11 eV (5.8%), where the percentages are of those energies' mean size.", "method": "Plane-wave PAW DFT in our DFT code. rev-vdW-DF2 made the structures and vibrations, from starts that learned potentials proposed, and r²SCAN+rVV10, optB88-vdW and RPBE are single points on those structures. optB88-vdW is close kin to rev-vdW-DF2, so their agreement shows little, and RPBE has no dispersion, so it binds large fragments too weakly. A star marks what is adsorbed. Each fragment is alone in its cell on a clean face, where a film that grows is crowded and rough. Energies are electronic, with no zero-point energy unless they say so. The slab is Mo30Si24, with its lowest 21 atoms held, in a cell of 1.01 nm² by 22.5 Å, with a dipole correction. Its k-mesh is 2×2 shifted for structures and 3×3 for energies, which are extrapolated from a Gaussian smearing of 0.2 eV. Each energy had a search for lower electronic states. rev-vdW-DF2's also tested for a magnet, and the other methods have spin only where it found one. Wavenumbers are with the slab held still, so by the reduced mass the stretch of a bond to one of its atoms is too low, by up to about half where that atom is much the lighter. Reactants and products are each at their lowest found, and apart, from runs that aren't among those timed here. Free molecules and solids were relaxed in rev-vdW-DF2 too, in cells and meshes of their own, and each method has one cutoff for them and the slab. Atoms count as bonded within 1.22 times the sum of their covalent radii plus 0.1 Å, and hollows of different stacking aren't told apart.", "search": "The learned potential PET-MAD began 36 scans and 80 guesses with the bonds half made, and refined the lowest, which it also tried at 24 other places. Another learned potential climbed from 32 copies of the lowest tops. DFT tried 1 of the lowest paths, and a lower one may exist. Moves between sites and conformers are taken to be faster than the step. One calculator jumped between all these structures, which is the likely cause of any warning on its trajectory's energy.", "known_errors": ["Against 15 barriers of small molecules on Ru, Rh, Ir and NiAl, derived from measurements (three are those of functionals that match molecular beams, one of them RPBE), the mean absolute error was 0.41 eV (46% of the mean size) in rev-vdW-DF2, 0.50 (55%) in r²SCAN+rVV10, 0.35 (39%) in optB88-vdW and 0.16 (18%) in RPBE. On average rev-vdW-DF2 put the 7 from the gas 0.56 eV (77%) too low, the 5 splittings on the surface 0.29 eV (31%) too low and the 3 recombinations 0.28 eV (22%) too high. In rev-vdW-DF2, 29 differences between them of over 0.2 eV (0.87 on average) were 58% off, and 86% had the right sign. So rev-vdW-DF2 missed our pass mark (0.2 eV and 25%, with differences under 50% off and 85% right in sign). RPBE met it. Trends between faces are barely tested. No measured case had a halogen, a precursor or a large ligand, or was on Mo or a silicide.", "A random 162 steps were searched again on PET-MAD alone, about three times as hard and from another seed. In rev-vdW-DF2 its top was over 0.1 eV lower (about 14% of a typical barrier) in 24, and that much higher in 11. Only 10 of the lower ones were converged saddles that lead to the products, and those were at most 0.5 eV lower.", "As a test of the program alone, VASP made r²SCAN+rVV10 single points on the same structures for 1099 steps of smaller fragments without spin. Its barriers differed from our DFT code's by a mean 0.004 eV (0.6% of their mean size), and by at most 0.03."], "outcome": "On the lowest proposed path DFT couldn't converge this step's saddle, so the barrier is only an estimate, which may be too high or too low. The top is no stationary point: DFT relaxed it with its reacting coordinates held where PET-MAD's path was highest, and with springs on any other bond within the adsorbate that was about to part. ", "reaction_energy_eV": {"rev-vdW-DF2": -1.09, "r²SCAN+rVV10": -1.18, "optB88-vdW": -1.08, "RPBE": -0.93, "range": "0.25 eV, 23% of their mean size (0.10 eV without RPBE)", "signs": "agree"}, "in_rev-vdW-DF2": {"apart": {"CH3NH2*": "N to 1 Mo", "CH3*": "C to 2 Mo; H to 1 Mo", "NH2*": "N to 2 Mo"}, "at_the_top": {"bonds_to_the_slab_Å": {"N5–Mo(s)": [2.23]}, "own_bonds_Å": {"C1–H2": 1.09, "C1–H3": 1.09, "C1–H4": 1.09, "N5–H6": 1.03, "N5–H7": 1.03}, "bader_charge_e": -0.02, "bader_charges_e": {"C1": 0.03, "H2": 0.07, "H3": 0.07, "H4": 0.05, "N5": -0.94, "H6": 0.34, "H7": 0.36}, "work_function_eV": {"clean": 4.92, "with_it": 4.04}, "d_band_centre_of_the_bonded_atoms_when_clean_eV": -0.32, "largest_move_of_a_slab_atom_Å": 0.18, "wavenumbers_cm-1": "368i 94 99 108 202 210 380 512 748 755 931 955 1073 1371 1383 1484 2996 3154 3162 3261 3363", "structure_Å": "C1 0.00 0.00 2.57; H2 0.22 -0.94 2.05; H3 0.78 0.76 2.52; H4 -0.57 -0.07 3.49; N5 -1.38 0.79 1.26; H6 -2.10 0.07 1.41; H7 -1.68 1.62 1.79; Mo(s) -0.79 1.28 -0.83"}}, "notes": ["No barrier was sought between the gas and its adsorbed state."], "run_times": ["a search for a fragment's poses with the learned potential PET-MAD (61 atoms): 121 s on 16 vCPUs (AMD EPYC).", "a search for a step's saddles with the learned potential PET-MAD (61 atoms): 3,670 s on 16 vCPUs (Intel Xeon).", "rev-vdW-DF2 search for a saddle and its ends in our DFT code, with the learned potential PET-MAD choosing the steps, 2 runs (61 atoms): 762 to 4,175 s each on 16 vCPUs (Intel Xeon).", "rev-vdW-DF2 relaxation of a slab in our DFT code (54 atoms): 20 s on 16 vCPUs (AMD EPYC).", "rev-vdW-DF2 single point on a slab in our DFT code, with a search for lower electronic states, 3 runs (54 to 61 atoms): 14 to 158 s each on 16 vCPUs (AMD EPYC, Intel Xeon).", "r²SCAN+rVV10 single point on a slab in our DFT code, with a search for lower electronic states, 2 runs (54 to 61 atoms): 105 s each on 16 vCPUs (AMD EPYC, Intel Xeon).", "optB88-vdW single point on a slab in our DFT code, with a search for lower electronic states, 2 runs (54 to 61 atoms): 19 to 48 s each on 16 vCPUs (AMD EPYC, Intel Xeon).", "RPBE single point on a slab in our DFT code, with a search for lower electronic states, 2 runs (54 to 61 atoms): 16 to 55 s each on 16 vCPUs (AMD EPYC, Intel Xeon).", "searches for saddles and their ends with a learned potential, and not DFT (61 atoms): 30 s on one shared H100.", "rev-vdW-DF2 force constants of an adsorbate by finite differences in our DFT code, 2 runs (61 atoms): 242 to 294 s each on 16 vCPUs (AMD EPYC)."]}